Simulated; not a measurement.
{"formula": "TbCoGa", "space_group": "Pnma", "property": "Bader charges", "method": {"name": "r²SCAN, with Bader's analysis of the density", "program": "our DFT code", "known_error": "In our tests on ten compounds of lanthanides with 4f in the core, our DFT code's charge on the lanthanide was 0.03 to 0.08 e higher than VASP's, and no other element's differed by more."}, "notes": ["A Bader charge is not an oxidation state: in a salt it's usually smaller, and in an alloy it also counts how the atoms share the space.", "Our own script averages the atoms' charges, and gives any maximum of the density on a bond between two like atoms of a non-metal or metalloid to those atoms.", "Electrons between the atoms, as in an electride, count as an atom's unless the density has a maximum there.", "The remaining notes are on the crystal's structure and ground state.", "Tb is calculated as trivalent, with its 4f electrons held in the core, so their moment and levels are left out. Its PAW file is pslibrary's, regenerated with an added f projector that was set by agreement with VASP.", "r²SCAN puts the magnetic metals Cr, Fe and Co too low in energy beside many of their compounds, so one that has been made can seem unstable, most of all where that element is among its competing phases.", "r²SCAN can give a metal moments that are too large, or that the real one lacks, and can choose the wrong order."], "caution": "The crystal's structure or ground state is in some doubt; see the notes after the results.", "values": {"mean_charges_e": {"Tb": 1.38, "Co": -0.89, "Ga": -0.49}, "mean_basin_volumes_Å3": {"Tb": 17.0, "Co": 17.8, "Ga": 18.3}}, "structure": {"cell": {"a": 6.738, "b": 4.131, "c": 7.613}, "sites": [["Tb", "4c", 0.025, 0.25, 0.1846], ["Co", "4c", 0.2744, 0.25, 0.8786], ["Ga", "4c", 0.154, 0.25, 0.5612]], "relaxed_in": "r²SCAN", "starting_structure": "a calculated one from the Materials Project"}, "ground_state": {"method": "r²SCAN", "program": "our DFT code", "energy_above_hull_meV_per_atom": 100, "magnetic_order_without_4f_moments": "antiferromagnetic"}, "notes_on_the_results": {"notes": ["The remaining notes are on the crystal's structure and ground state.", "Another structure of this formula, one from OQMD in space group Pnma too but with its atoms arranged differently, lies 67 meV per atom below the crystal.", "In its magnetic order, a distortion strains the crystal by up to 0.4% and shifts atoms by up to 0.01 Å, which is averaged out in the structure that is given."]}, "run_times": {"this_property": ["Our DFT code, r²SCAN single point with Bader charges (24 atoms, 240 k-points, spin-polarised): 2.4 min on 16 vCPUs (AMD EPYC)."]}}